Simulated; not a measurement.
{"formula": "C3F4", "space_group": "Pbcn", "property": "lattice thermal conductivity", "of": {"temperature_K": 300}, "method": {"name": "the phonons' Boltzmann equation with three-phonon, four-phonon and isotope scattering, and wave-like tunnelling between branches, on forces from r²SCAN+rVV10", "program": "The DFT code, phono3py 4.13 and FourPhonon 1.3, with our own scripts for the force constants", "known_error": "In our tests near 300 K, some in PBEsol, crystals that were too anharmonic for this method or had imaginary modes came out at 0.3 to 4 times the measured value."}, "notes": ["An element's sites are numbered in the order in which the structure lists them.", "Wavevectors q are in the reciprocal axes of the conventional cell.", "The remaining notes are on the crystal's structure and ground state.", "A real form can lie above another if it is made at high pressure or temperature. DFT can also misrank two forms, as r²SCAN puts rutile above anatase, and hcp Co above bcc.", "In a crystal of molecules, the gap in r²SCAN+rVV10 was typically 35 to 45% narrower than by G₀W₀ in our tests."], "caution": "Some of these results are doubtful; see the notes after them.", "values": {"conductivity_W_per_m_K": null}, "structure": {"cell": {"a": 7.969, "b": 4.954, "c": 8.04}, "sites": [["C", "4c", 0, 0.0842, 0.25], ["C", "8d", 0.0579, 0.346, 0.1927], ["F", "8d", 0.0953, 0.086, 0.8455], ["F", "8d", 0.1574, 0.4776, 0.0929]], "relaxed_in": "r²SCAN+rVV10", "starting_structure": "a measured one from the Crystallography Open Database"}, "ground_state": {"method": "r²SCAN+rVV10", "program": "dft", "energy_above_hull_meV_per_atom": 649, "magnetic_order": "none"}, "notes_on_the_results": {"notes": ["The conductivity isn't settled, since the calculation gives its phonons a mean width of 12.5% of their frequencies, which is too wide for the method, whose limit is 8%. That width may be the method's error, since the crystal has stiff bonds, with phonons up to 1989 cm⁻¹, and where such bonds swing, as in a molecular ion, this method can overstate four-phonon scattering. Without four-phonon scattering, whose calculated rates are unsure once they are so high, the mean width would be 2.6%. The fitted force constants give no imaginary phonon.", "Much of the heat would pass by tunnelling between modes, which this method overestimates in a crystal of weakly bound layers, chains or molecules. The solution itself came to 0.55 W/(m K), as a mean over directions. That and the figures below may be far off, and count as no values. In our tests, crystals that were too anharmonic mostly came out at 0.4 to 0.9 times their measured conductivities, but CuI at 4 times. The force constants were fitted to the forces in 50 randomly displaced supercells, with Born charges found by perturbation theory with r²SCAN.", "By direction, the solution came to 0.53 W/(m K) along a, 0.65 along b and 0.48 along c. The lowest isn't settled, since much of it is tunnelling between modes, which this method overestimates across weakly bound layers or chains. The middle principal value, 0.53, may be too high, since 56% of it is tunnelling between modes, which this method overestimates across weakly bound chains or molecules.", "The heat capacity is 2.22 MJ/(m³ K). In displacements as large as classical thermal motion's, the cubic forces are 14% of the harmonic ones. The strongest bonds set that figure, which says little of a loosely held atom. Over all the modes, most of which carry little heat, the phonons' widths are on average 12.5% of their frequencies, and would be 2.6% without four-phonon scattering. Four-phonon collisions make 42% of the scattering of those that carry the heat.", "Half of the heat is carried by phonons below 41 cm⁻¹, and nine tenths below 123, in a spectrum that reaches 1989 and whose widest gap runs from 1377 to 1977. Half is carried by free paths of over 2.4 nm, in modes that hold 1.3% of the heat capacity. Half is carried by phonons that are faster than 1.8 km/s, and half by those that live longer than 1.4 ps. These medians follow whichever modes still carry the heat, so more scattering can raise them.", "By frequency, in steps of 100 cm⁻¹ from zero, the shares of the heat are 87, 3, 3, 0, 0 and 2%, with 5% above 600. By branch, counted from the lowest at each wavevector, the first 6 carry 23, 20, 23, 4, 5 and 2%, and the other 78 together 23%.", "These are the 8 modes with the largest shares of the heat on this mesh of 225 wavevectors, each with its number of equivalent wavevectors, its frequency, speed and lifetime, and their joint share: branch 3 at q = (1/5, 1/9, 1/5), ×8, 45 cm⁻¹, 2.9 km/s, 1.5 ps, 3.2%; branch 3 at q = (0, 1/9, 1/5), ×4, 36 cm⁻¹, 3.2 km/s, 2.0 ps, 2.9%; branch 3 at q = (1/5, 0, 0), ×2, 26 cm⁻¹, 3.1 km/s, 3.1 ps, 2.5%; branch 3 at q = (1/5, 1/9, 0), ×4, 38 cm⁻¹, 3.1 km/s, 1.8 ps, 2.5%; branch 3 at q = (1/5, 0, 1/5), ×4, 39 cm⁻¹, 3.0 km/s, 1.9 ps, 2.5%; branch 3 at q = (0, 0, 1/5), ×2, 25 cm⁻¹, 3.0 km/s, 3.2 ps, 2.5%; branch 3 at q = (0, 1/9, 0), ×2, 28 cm⁻¹, 3.6 km/s, 2.3 ps, 2.2%; branch 2 at q = (0, 1/9, 0), ×2, 17 cm⁻¹, 2.2 km/s, 5.4 ps, 2.0%. The modes nearest Γ also stand for the longer waves that the mesh misses, so their shares, and those of the lowest frequencies, depend on the mesh. The four-phonon rates are sampled at random, so the lifetime and share of a mode that is scattered mostly that way can be far off.", "It would be 95% higher without four-phonon scattering, the same with one isotope of each element, and the same by relaxation times, which treat every collision as resisting the flow. The rise without four-phonon scattering is more than those collisions' share suggests, partly since it rests on modes with little other scattering, which are sampled coarsely. Tunnelling between modes gives 53% of it, or 0.29 W/(m K), which is left out of the shares of the heat above. Our own correction for the longest sound waves, which phono3py's mesh samples poorly, gives 7% of the conductivity. In grains of 100 nm, whose walls scatter every phonon, it is 0.54 W/(m K), or 98% as much. That includes 0.30 W/(m K) of tunnelling, which was calculated again with the walls' scattering added to the modes' widths. Of the heat in those grains, tunnelling aside, half is carried below 44 cm⁻¹ and nine tenths below 216, and the lowest three branches carry 65%. Tunnelling isn't calculated again for the mean values without four-phonon scattering and with one isotope of each element, but is held at 0.29 W/(m K).", "By the fitted force constants, the lowest optical mode at Γ is 55 cm⁻¹, moving the atoms mostly along b, with 68% of its kinetic energy on F (34% on F1 and 34% on F2) and 32% on C (21% on C2 and 10% on C1); and the lowest mode of the waves that double the cell, at q = (0, 0, 1/2), is 38 cm⁻¹, moving the atoms mostly along b, with 68% of its kinetic energy on F (34% on F1 and 34% on F2) and 32% on C (21% on C2 and 11% on C1). Under 40 cm⁻¹ the fit can be off by tens of cm⁻¹, and can hide a weak instability. A mode can be low because its atoms are heavy, so these shares needn't show which atom is held most loosely.", "At 300 K its phonons are strongly damped. Heat then also shifts their frequencies, which is left out, and can change the value by a third or more. The widths and the four-phonon share may be too high, and the conductivity too low, since the crystal has stiff bonds, with phonons up to 1989 cm⁻¹, and where such bonds swing, as in a molecular ion, this method can overstate four-phonon scattering.", "A separate calculation of its harmonic spectrum, by frozen waves, found no imaginary mode at its own wavevectors.", "The remaining notes are on the crystal's structure and ground state.", "Its volume ends 10% smaller than in the measured structure from which it began. The calculation leaves out thermal and zero-point expansion.", "Another structure of this formula, a measured one (COD 7150448) in space group P2_1/c, made of separate C₆F₈ molecules, lies 299 meV per atom below the crystal."]}, "run_times": {"this_property": ["Drawing of randomly displaced supercells: 2 s on 4 vCPUs (AMD EPYC).", "r²SCAN+rVV10 single point, 54 runs: from 7 s (84 atoms, 4 k-points) to 74 s (140 atoms, 2×2×2 k-mesh) on 16 vCPUs (Intel Xeon), summing to 14 min.", "r²SCAN DFPT permittivity and Born charges with their ground state (28 atoms, 45 k-points, further k-points of its own for the field's response): 15 s on 16 vCPUs (Intel Xeon).", "phono3py and FourPhonon, phonon Boltzmann transport with three-phonon scattering and randomly sampled four-phonon processes, after a fit of force constants to given forces (28 atoms, 225 three-phonon q-points): 5.2 min on 16 vCPUs (AMD EPYC).", "Together these used 5.2 vCPU-hours."]}}